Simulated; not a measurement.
{"formula": "Sc2MnAl3", "space_group": "R-3m", "property": "altermagnetism and spin splitting", "method": {"name": "r²SCAN", "program": "dft", "known_error": "Its classing of a given order agreed with a second analysis for all 137 antiferromagnets in our tests, so it is as sure as the calculated order and structure."}, "notes": ["The remaining notes are on the crystal's structure and ground state.", "r²SCAN can give a metal moments that are too large, or that the real one lacks, and can choose the wrong order."], "caution": "The crystal's structure or ground state is in some doubt; see the notes after the results.", "structure": {"cell": {"a": 5.365, "c": 12.798}, "sites": [["Sc", "6c", 0, 0, 0.3733], ["Mn", "3a", 0, 0, 0], ["Al", "9d", 0.5, 0, 0.5]], "relaxed_in": "r²SCAN", "starting_structure": "a calculated one, made by putting other elements into a structure from the Materials Project or the Crystallography Open Database and relaxing it with the learned potential PET-OMat"}, "values": {"is_altermagnet": false, "largest_spin_moment_within_a_sphere_μB": 3.41}, "ground_state": {"method": "r²SCAN", "program": "dft", "energy_above_hull_meV_per_atom": 0, "magnetic_order": "antiferromagnetic", "kind_of_order_is_decided_in_this_method": false}, "notes_on_the_results": {"notes": ["In the calculated order, spins are opposed in 1/6 of the Mn–Mn pairs at 5.27 Å and in 1/3 at 5.36 Å. The real crystal's pattern can be another.", "It isn't an altermagnet, since a translation takes one spin's atoms to the other's, which makes the two spins' bands the same at every k-point. None of the orders that were searched is one.", "The remaining notes are on the crystal's structure and ground state.", "The magnetic order is undecided, since the lowest states are too close to rank with confidence.", "In its magnetic order, a distortion strains the crystal by up to 0.2% and shifts atoms by up to 0.02 Å, which is averaged out in the structure that is given."]}}